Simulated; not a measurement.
{"series": "recombinative desorption, as the crystal changes (reaction: Cl* + H* → HCl(g); face: (001)-2×1; cover of the other sites: none; strain: that of growth on Ge; at neighbouring atoms of two dimers in one row (Ge–Cl and Ge–H))", "what_changes": "the crystal", "about": "These values are gathered from the members' own records, and the series may have further members that aren't given here. A pair of members is compared in the methods that have both. The methods disagree on it if two put it in opposite orders, each by more than any stated margin, and it's otherwise too close to tell if one is within that margin. Signs are counted likewise. A percentage is null where the mean size is within the margin. Agreement between methods doesn't show that they're right.", "quantities": [{"quantity": "the barrier from the lowest earlier minimum on the surface to the saddle, in eV", "methods_and_checks": ["Plane-wave PAW DFT on slabs in the DFT code, with no zero-point terms. A learned potential proposed the structures, r²SCAN+rVV10 converged them, and any other method is a single point on those. This sort of step missed our check against measurements. Against 6 measured barriers to the desorption of H₂ from Si, Ge and diamond, and of HCl and HBr from Ge, with zero-point terms added and the lowest of our mechanisms for each, r²SCAN+rVV10 was off by 0.33 eV on average (15% of their mean size), and too high in 4. On the same structures the error was 0.34 eV (15%) in HSE06-D3(BJ), 0.43 eV (19%) in rev-vdW-DF2, 0.49 eV (21%) in RPBE. Of 8 differences over 0.3 eV between those cases, r²SCAN+rVV10 had the right sign in 8, and was off by 0.63 eV (39%) on average. Most of the references rest on desorption peaks with an assumed prefactor, and are uncertain by about 15%. The largest misses, on diamond, are each for one mechanism. RPBE has no dispersion term, so can put a state that dispersion binds, as it does a large adsorbed molecule, far too high. The methods' agreement is therefore also counted without it."], "members": [{"member": "Ge", "r²SCAN+rVV10": 1.39, "HSE06-D3(BJ)": 1.38, "rev-vdW-DF2": 1.16, "RPBE": 1.2}, {"member": "Ge₀.₈₇₅Sn₀.₁₂₅", "note": "Its own record lists a doubt. Its saddle is very loose, or another motion's.", "r²SCAN+rVV10": 1.5, "HSE06-D3(BJ)": 1.41, "rev-vdW-DF2": 1.23, "RPBE": 1.21}], "agreement": {"margin": 0.03, "all methods but RPBE": {"on_each_member's_sign": {"agree": 2, "disagree": 0}, "on_each_pair's_order": {"agree": 0, "disagree": 0, "too_close_to_tell": 1}}, "all methods": {"on_each_member's_sign": {"agree": 2, "disagree": 0}, "on_each_pair's_order": {"agree": 0, "disagree": 0, "too_close_to_tell": 1}}, "HSE06-D3(BJ) against r²SCAN+rVV10": {"on_each_member's_sign": {"agree": 2, "disagree": 0}, "on_each_pair's_order": {"agree": 0, "disagree": 0, "too_close_to_tell": 1}, "mean_difference": -0.05, "mean_absolute_difference_as_percent_of_the_mean_size": 3.5, "mean_absolute_difference_in_changes_between_members_as_percent_of_their_mean_size": 72.7}, "rev-vdW-DF2 against r²SCAN+rVV10": {"on_each_member's_sign": {"agree": 2, "disagree": 0}, "on_each_pair's_order": {"agree": 1, "disagree": 0}, "mean_difference": -0.25, "mean_absolute_difference_as_percent_of_the_mean_size": 17.3, "mean_absolute_difference_in_changes_between_members_as_percent_of_their_mean_size": 36.4}, "RPBE against r²SCAN+rVV10": {"on_each_member's_sign": {"agree": 2, "disagree": 0}, "on_each_pair's_order": {"agree": 0, "disagree": 0, "too_close_to_tell": 1}, "mean_difference": -0.24, "mean_absolute_difference_as_percent_of_the_mean_size": 16.6, "mean_absolute_difference_in_changes_between_members_as_percent_of_their_mean_size": 90.9}}}, {"quantity": "the largest rise on the whole way from the reactants to the products, any desorption included, in eV", "methods_and_checks": ["Plane-wave PAW DFT on slabs in the DFT code, with no zero-point terms. A learned potential proposed the structures, r²SCAN+rVV10 converged them, and any other method is a single point on those. This sort of step missed our check against measurements. Against 6 measured barriers to the desorption of H₂ from Si, Ge and diamond, and of HCl and HBr from Ge, with zero-point terms added and the lowest of our mechanisms for each, r²SCAN+rVV10 was off by 0.33 eV on average (15% of their mean size), and too high in 4. On the same structures the error was 0.34 eV (15%) in HSE06-D3(BJ), 0.43 eV (19%) in rev-vdW-DF2, 0.49 eV (21%) in RPBE. Of 8 differences over 0.3 eV between those cases, r²SCAN+rVV10 had the right sign in 8, and was off by 0.63 eV (39%) on average. Most of the references rest on desorption peaks with an assumed prefactor, and are uncertain by about 15%. The largest misses, on diamond, are each for one mechanism. RPBE has no dispersion term, so can put a state that dispersion binds, as it does a large adsorbed molecule, far too high. The methods' agreement is therefore also counted without it."], "members": [{"member": "Ge", "r²SCAN+rVV10": 1.78, "HSE06-D3(BJ)": 1.71, "rev-vdW-DF2": 1.45, "RPBE": 1.2}, {"member": "Ge₀.₈₇₅Sn₀.₁₂₅", "note": "Its own record lists a doubt.", "r²SCAN+rVV10": 1.81, "HSE06-D3(BJ)": 1.72, "rev-vdW-DF2": 1.47, "RPBE": 1.21}], "agreement": {"margin": 0.03, "all methods but RPBE": {"on_each_member's_sign": {"agree": 2, "disagree": 0}, "on_each_pair's_order": {"agree": 0, "disagree": 0, "too_close_to_tell": 1}}, "all methods": {"on_each_member's_sign": {"agree": 2, "disagree": 0}, "on_each_pair's_order": {"agree": 0, "disagree": 0, "too_close_to_tell": 1}}, "HSE06-D3(BJ) against r²SCAN+rVV10": {"on_each_member's_sign": {"agree": 2, "disagree": 0}, "on_each_pair's_order": {"agree": 0, "disagree": 0, "too_close_to_tell": 1}, "mean_difference": -0.08, "mean_absolute_difference_as_percent_of_the_mean_size": 4.5, "mean_absolute_difference_in_changes_between_members_as_percent_of_their_mean_size": 66.7}, "rev-vdW-DF2 against r²SCAN+rVV10": {"on_each_member's_sign": {"agree": 2, "disagree": 0}, "on_each_pair's_order": {"agree": 0, "disagree": 0, "too_close_to_tell": 1}, "mean_difference": -0.335, "mean_absolute_difference_as_percent_of_the_mean_size": 18.7, "mean_absolute_difference_in_changes_between_members_as_percent_of_their_mean_size": 33.3}, "RPBE against r²SCAN+rVV10": {"on_each_member's_sign": {"agree": 2, "disagree": 0}, "on_each_pair's_order": {"agree": 0, "disagree": 0, "too_close_to_tell": 1}, "mean_difference": -0.59, "mean_absolute_difference_as_percent_of_the_mean_size": 32.9, "mean_absolute_difference_in_changes_between_members_as_percent_of_their_mean_size": 66.7}}}, {"quantity": "the reaction energy, in eV", "methods_and_checks": ["Plane-wave PAW DFT on slabs in the DFT code, with no zero-point terms. A learned potential proposed the structures, r²SCAN+rVV10 converged them, and any other method is a single point on those. This sort of step missed our check against measurements. Against 6 measured barriers to the desorption of H₂ from Si, Ge and diamond, and of HCl and HBr from Ge, with zero-point terms added and the lowest of our mechanisms for each, r²SCAN+rVV10 was off by 0.33 eV on average (15% of their mean size), and too high in 4. On the same structures the error was 0.34 eV (15%) in HSE06-D3(BJ), 0.43 eV (19%) in rev-vdW-DF2, 0.49 eV (21%) in RPBE. Of 8 differences over 0.3 eV between those cases, r²SCAN+rVV10 had the right sign in 8, and was off by 0.63 eV (39%) on average. Most of the references rest on desorption peaks with an assumed prefactor, and are uncertain by about 15%. The largest misses, on diamond, are each for one mechanism. RPBE has no dispersion term, so can put a state that dispersion binds, as it does a large adsorbed molecule, far too high. The methods' agreement is therefore also counted without it."], "members": [{"member": "Ge", "r²SCAN+rVV10": 1.78, "HSE06-D3(BJ)": 1.71, "rev-vdW-DF2": 1.45, "RPBE": 1.13}, {"member": "Ge₀.₈₇₅Sn₀.₁₂₅", "note": "Its own record lists a doubt.", "r²SCAN+rVV10": 1.81, "HSE06-D3(BJ)": 1.72, "rev-vdW-DF2": 1.47, "RPBE": 1.16}], "agreement": {"margin": 0.03, "all methods but RPBE": {"on_each_member's_sign": {"agree": 2, "disagree": 0}, "on_each_pair's_order": {"agree": 0, "disagree": 0, "too_close_to_tell": 1}}, "all methods": {"on_each_member's_sign": {"agree": 2, "disagree": 0}, "on_each_pair's_order": {"agree": 0, "disagree": 0, "too_close_to_tell": 1}}, "HSE06-D3(BJ) against r²SCAN+rVV10": {"on_each_member's_sign": {"agree": 2, "disagree": 0}, "on_each_pair's_order": {"agree": 0, "disagree": 0, "too_close_to_tell": 1}, "mean_difference": -0.08, "mean_absolute_difference_as_percent_of_the_mean_size": 4.5, "mean_absolute_difference_in_changes_between_members_as_percent_of_their_mean_size": 66.7}, "rev-vdW-DF2 against r²SCAN+rVV10": {"on_each_member's_sign": {"agree": 2, "disagree": 0}, "on_each_pair's_order": {"agree": 0, "disagree": 0, "too_close_to_tell": 1}, "mean_difference": -0.335, "mean_absolute_difference_as_percent_of_the_mean_size": 18.7, "mean_absolute_difference_in_changes_between_members_as_percent_of_their_mean_size": 33.3}, "RPBE against r²SCAN+rVV10": {"on_each_member's_sign": {"agree": 2, "disagree": 0}, "on_each_pair's_order": {"agree": 0, "disagree": 0, "too_close_to_tell": 1}, "mean_difference": -0.65, "mean_absolute_difference_as_percent_of_the_mean_size": 36.2, "mean_absolute_difference_in_changes_between_members_as_percent_of_their_mean_size": 0.0}}}]}